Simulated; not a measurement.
{"formula": "BaZnPb", "space_group": "P6_3/mmc", "property": "optical response and colour of a metal", "method": {"name": "r²SCAN", "program": "dft", "known_error": "In our tests on 21 metals, its reflectance near 633 nm missed the measured one by 4 percentage points in the median, but by 19 to 28 in copper, TiN and AuAl₂, and in an earlier test by 38 in VN."}, "notes": ["The spectrum is that of independent particles, without local fields or spin–orbit coupling. The free electrons' damping isn't calculated, but taken as 0.1 eV. The transitions between bands are smeared by 0.1 eV, and their lifetimes, which would smooth peaks and dips, are left out.", "A reflectance is a flat surface's at normal incidence, and the colour is that of its mirror reflection in daylight. They and ε are means over polarisations. The film is free-standing and has that mean ε, and the sunlight is AM1.5G. The sphere is far smaller than the wavelength, and a value for a range is a mean over photon energy. The dip is the lowest clear local minimum from 390 to 750 nm, and its place is only rough."], "caution": "Some of these results are doubtful; see the notes after them.", "structure": {"cell": {"a": 4.804, "c": 9.911}, "sites": [["Ba", "2a", 0, 0, 0], ["Zn", "2c", "1/3", "2/3", 0.25], ["Pb", "2d", "1/3", "2/3", 0.75]], "relaxed_in": "r²SCAN", "starting_structure": "a measured one from the Crystallography Open Database"}, "values": {"unscreened_plasma_energy_of_free_electrons_eV": null, "polarisation_of_plasmon_and_onset": "none, as they are those of the mean ε", "lowest_plasmon_eV": null, "interband_onset_eV": null, "reflectance_percent": {"450 nm": 45, "550 nm": 40, "633 nm": 51, "650 nm": 53}, "permittivity_at_633_nm": {"ε1": -3.5, "ε2": 13}, "dip_in_reflectance": {"wavelength_nm": 520, "reflectance_percent": 37}, "interband_ε2": {"0.5 eV": 14, "0.75 eV": 14, "1 eV": 18, "1.25 eV": 33, "1.5 eV": 30, "2 eV": 12, "3 eV": 12, "5 eV": 7.1}, "plasmonic_quality_−ε1/ε2_at_633_nm": 0.27, "colour_CIELAB": {"L*": 71, "a*": 11, "b*": -2, "C*": 11}, "sunlight_absorbed_by_an_opaque_piece_percent": 50, "daylight_through_a_10_nm_film_percent": 39, "width_of_hyperbolic_range_eV": 0.0, "absorption_of_a_small_sphere_in_water_um2_per_um3": {"400 to 700 nm": 16, "700 to 1350 nm": 4.3}, "mean_interband_ε2_from_800_to_2500_nm": 22}, "ground_state": {"method": "r²SCAN", "program": "dft", "energy_above_hull_meV_per_atom": 19, "magnetic_order": "none"}, "notes_on_the_results": {"notes": ["In this method it is a semimetal, whose few free carriers depend on how the Fermi level is smeared. Their plasma energy comes out about 1.3 eV (1.5 across c and 0.7 along c), which is too rough to count as a value, and the plasmon gets none either.", "Up to 8 eV, the mean ε₂ of the transitions between bands has local peaks of 32 at 1.3 eV and 15 at 2.7 eV. It is already over 1 at 0.3 eV, the lowest energy that is looked at, so no onset is given.", "At 633 nm, by axis, ε is −7.8 + 16i across c and 5.2 + 7.3i along c. Depending on the polarisation, it reflects 62% across c and 30% along c, a contrast of 31 points by the unrounded values.", "Between 0.5 and 5 eV, a small sphere of it in water absorbs with its most prominent peak at 2.24 eV, where its cross-section for each volume is 18 μm² per μm³ and ε is −0.73 + 11i for the polarisation that absorbs most. By 5 eV that cross-section has risen further, to 83. The sphere's plasmon needs ε₁ near −3.5 and a small ε₂.", "From 2.74 eV to 4.94 eV, ε₁ is negative for one polarisation and positive for another, and that is the widest of several such stretches. But to count as hyperbolic it has to be larger in size than ε₂ in both, and no such range is 0.05 eV wide. Within that stretch it comes nearest at 3.63 eV, where ε is −5.6 + 9.0i across c and 5.4 + 8.9i along c.", "The remaining notes are on the crystal's structure and ground state.", "Spin–orbit coupling takes the ground state's density of states at the Fermi level from 0.13 to 0.16 per eV per atom."]}, "run_times": {"this_property": ["r²SCAN single point with independent-particle optics (6 atoms, 405 k-points, 64 empty bands): 13 min on 4 vCPUs (AMD EPYC)."]}}